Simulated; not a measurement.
{"subject": "A step of wet etching: the Si–Cl bond of Si(SiH₃)₃–Cl, attacked in water by water, with 1 further water molecule", "context": "The cluster is a free molecule that stands for one site of silicon after a halogen's etch, with no lattice to hold it. The etchant is met in rinses and every aqueous bath. Clusters and etchants are crossed systematically, so this needn't be a workable etch, and one step's rate isn't a film's etch rate.", "cluster_smiles": "[SiH3][Si:1]([SiH3])([SiH3])[Cl:2]", "etchant_smiles": "[OH2:3]", "numbered_atoms": "1 is the centre, 2 leaves it, and 3 or an atom like it attacks. Protons on N, O, S and halogens are free to move, so the names are of the starting forms.", "total_charge": 0, "method": {"search": "A learned potential (OrbMol-v2), with a correction for the solvent that we fitted to DFT, searched at random for the complexes, intermediates and saddles, with protons passing directly or by way of the other molecules. It kept only paths on which the named etchant breaks the named bond, though a water may bind the centre too, and which leave the cluster's other bonds whole. So an attack by another of the molecules, on another bond or on a capping group may be faster. Most of that search ran on a quicker network that we taught to copy the potential, which then refined the lowest. All structures are closed shells, so no path by way of radicals, or of the solid's own electrons and holes, was searched.", "structures_and_vibrations": "B3LYP-D4 in PySCF, in a C-PCM continuum of water with SMD's radii (but at least 2 Å for metals), then converged the lowest candidates, followed each saddle downhill to both its ends by relaxations in short steps, and gave the vibrations, by differences of its forces. Its basis is def2-SVP on H to F, and def2-TZVP on heavier atoms without the main groups' f functions, with diffuse functions on N, chalcogens and halogens. Every structure, vibration and energy here is from DFT or beyond. ", "energies": "Final energies are single points by PySCF, in the def2-TZVPD basis with density fitting, in SMD's continuum of water at 25 °C, with SMD18's radii for Br and I and at least 2 Å for each metal. Elements past Kr have def2's scalar-relativistic core potentials, and there is no other relativity, no spin–orbit coupling and no counterpoise correction. The second continuum is C-PCM, with 1.2 times the van der Waals radii (1.32 Å for H, and at least 2.4 Å for metals) and no surface tensions. The values in a vacuum are on the same structures. There most ions with two or more negative charges don't bind their last electrons, which only the basis holds in. CCSD(T) is a composite estimate of its basis limit in a vacuum, with ωB97M-V's solvation energy added: Hartree–Fock in quadruple zeta, MP2's correlation extrapolated from triple and quadruple zeta (both by PySCF), and Psi4's DLPNO-CCSD(T) less its local MP2 in triple zeta, with its normal cut-offs, but for a tight one on pairs and looser ones on triples. The bases are jun-cc-pV(n+d)Z for H, B to F and Al to Cl, cc-pwCVnZ for the d block, and aug-cc-pwCVnZ less its highest diffuse shell for the heavier p block, with core potentials from Cu on. The d block's outer cores and the heavier p block's d shells are correlated, and other cores are frozen. On 14 small reactions of ours, the local approximation was 0.014 eV (0.6% of their mean size) from canonical CCSD(T) on average, and at most 0.04 eV (3%), and bound every complex a little too weakly.", "charges_and_bond_orders": "Charges, Wiberg's bond orders (both in intrinsic atomic orbitals) and frontier levels are ωB97M-V's in SMD. Atoms are numbered by their lines in that point's own structure, and angles are in degrees.", "free_energies": "A free energy adds to each method's energy the zero-point and thermal terms of a rigid rotor and harmonic oscillator, with Grimme's free-rotor entropy for soft modes, at 1 mol/L. Each state is the lowest arrangement that was found for it, with no symmetry number or entropy of conformers, so values are for one bond. Changes of conformer and of hydrogen bonds, the moves of protons away from an intermediate's centre or within the reactants' and products' complexes, and a metal's uptake of water are all taken to be fast.", "barriers_and_rates": "The barrier is the largest rise in free energy along the path, from the separate reactants, their complex, or any intermediate that is reached before that rise's top. B3LYP-D4, with estimated thermal terms, judges which minima off the path are so reached. But where such a minimum seemed deep enough to raise the barrier, and its way in lay within about 30 kJ/mol of that top, ωB97M-V at 25 °C settles it for all methods. Every method's barrier is along the path that is lowest by ωB97M-V, which needn't be its own lowest. Rates are Eyring's, with no tunnelling or recrossing. The continuum is that of pure water at 25 °C at every temperature, which is a rough stand-in for a hot or concentrated bath, and its own entropy is counted in the energy. Bringing molecules together costs a gas's entropy here, so a barrier from the separate reactants probably grows too fast with temperature, by roughly 15 kJ/mol in 100 K, and these rates give no reliable activation energy."}, "known_errors": "These calculations missed their check against measurements, in every method. On 31 measured rates of molecules in water, ωB97M-V's barriers are 13 kJ/mol (17%) off on average, which is over a hundredfold in rate. It orders 49 of 53 clearly different pairs of molecules' rates rightly, but its differences are about as far off as the measured ones are large. Against 19 etch rates of Si, Ge and their compounds, each taken as one site's barrier, it's 27 kJ/mol (30%) off, and orders only 16 of 21 clear pairs rightly, so it doesn't predict selectivities. Its 22 activation energies are 30 kJ/mol (51%) too low on average. No molecule tested an oxidation, fluoride's attack on Si, or any bond of Si or Ge but Si–O, and nothing tested HfO₂, ZrO₂, a low-k film or any III–V compound but AlN. In our own tests, three new searches in place of the one, with an earlier and less thorough way of following them up, moved 102 barriers by 4 kJ/mol (6%) on average, 13 of them by over 10, and by at most 26. Converging and vibrating the structures again in a triple-zeta basis on every atom moved 21 smaller cases' barriers by 1.2 kJ/mol (1.4%) on average, and by at most 4. The forces leave out the grid's response. Adding it, on a finer grid, moved 34 structures' free energies by 0.3 kJ/mol on average (0.4% of a typical barrier), and by at most 3.", "separate_reactants": {"about": "The zero of every level is the cluster alone at 1 mol/L, and the etchant together with its waters at 27.7 mol/L, which is pure water's 55.3 shared among such clusters, each in the continuum.", "cluster": {"centre": "Si2", "centre's_charge": 0.22, "centre's_neighbours": [{"atoms": "Si2–Cl5", "group": "Cl, which leaves", "length_ang": 2.128, "bond_order": 0.82, "charge": -0.38, "hydrogen_bonds_accepted": 0}, {"atoms": "Si2–Si1", "group": "SiH₃", "length_ang": 2.348, "bond_order": 0.97, "charge": 0.42, "angle_from_the_leaving_atom": 107}, {"atoms": "Si2–Si3", "group": "SiH₃", "length_ang": 2.348, "bond_order": 0.97, "charge": 0.41, "angle_from_the_leaving_atom": 106}, {"atoms": "Si2–Si4", "group": "SiH₃", "length_ang": 2.348, "bond_order": 0.97, "charge": 0.42, "angle_from_the_leaving_atom": 107}], "highest_filled_eV": -9.617, "lowest_empty_eV": 0.582}, "etchant_with_its_waters": {"molecules": "2 H₂O", "highest_filled_eV": -11.431}}, "mechanism": "direct: no adduct of the new group was found to lie on the path", "lowest_path_found": [{"point": "the reactants' complex", "molecules": "Si₄H₉Cl + 2 H₂O", "free_energy_at_25_C_kJ_per_mol": {"ωB97M-V": 19.4, "PBE0-D3(BJ)": 24.4, "r²SCAN-D4": 22.9, "LC-ωPBE-D3(BJ)": 23.2, "CCSD(T)": 26.1, "ωB97M-V in C-PCM": 18.8}, "energy_without_thermal_terms_by_ωB97M-V_kJ_per_mol": -23.7, "centre": "Si2", "centre's_charge": 0.24, "centre's_neighbours": [{"atoms": "Si2–Cl5", "group": "Cl, which leaves", "length_ang": 2.169, "bond_order": 0.75, "charge": -0.43, "hydrogen_bonds_accepted": 0}, {"atoms": "Si2–Si1", "group": "SiH₃", "length_ang": 2.347, "bond_order": 0.97, "charge": 0.43, "angle_from_the_leaving_atom": 104}, {"atoms": "Si2–Si3", "group": "SiH₃", "length_ang": 2.347, "bond_order": 0.97, "charge": 0.43, "angle_from_the_leaving_atom": 105}, {"atoms": "Si2–Si4", "group": "SiH₃", "length_ang": 2.345, "bond_order": 0.98, "charge": 0.42, "angle_from_the_leaving_atom": 101}]}, {"point": "held point 1", "what": "No lower saddle was found for this part, in which Si2–O6 forms, Si2–Cl5 breaks and H19 moves from O6 to O7. In its place this is the structure relaxed with Si2–Cl5 held apart, from which DFT falls to the bonded side when it's let go.", "force_left_on_that_bond_eV_per_ang": 0.14, "free_energy_at_25_C_kJ_per_mol": {"ωB97M-V": 84.3, "PBE0-D3(BJ)": 88.4, "r²SCAN-D4": 82.5, "LC-ωPBE-D3(BJ)": 89.8, "CCSD(T)": 98.6, "ωB97M-V in C-PCM": 82.7}, "energy_without_thermal_terms_by_ωB97M-V_kJ_per_mol": 40.2, "centre": "Si2", "centre's_charge": 0.45, "centre's_neighbours": [{"atoms": "Si2–Cl5", "group": "Cl, which leaves", "length_ang": 4.125, "bond_order": 0, "charge": -0.94, "hydrogen_bonds_accepted": 0}, {"atoms": "Si2–Si1", "group": "SiH₃", "length_ang": 2.354, "bond_order": 0.97, "charge": 0.4, "angle_from_the_leaving_atom": 65}, {"atoms": "Si2–Si3", "group": "SiH₃", "length_ang": 2.354, "bond_order": 0.98, "charge": 0.41, "angle_from_the_leaving_atom": 65}, {"atoms": "Si2–Si4", "group": "SiH₃", "length_ang": 2.352, "bond_order": 0.97, "charge": 0.38, "angle_from_the_leaving_atom": 96}, {"atoms": "Si2–O6", "group": "OH", "length_ang": 1.728, "bond_order": 0.65, "charge": -0.79, "hydrogen_bonds_accepted": 1, "angle_from_the_leaving_atom": 156}], "other_imaginary_modes_counted_as_real_per_cm": ["10i"]}, {"point": "the products' complex", "molecules": "Si₄H₁₁O⁺ + Cl⁻ + H₂O", "free_energy_at_25_C_kJ_per_mol": {"ωB97M-V": 37.5, "PBE0-D3(BJ)": 32.1, "r²SCAN-D4": 26.0, "LC-ωPBE-D3(BJ)": 37.0, "CCSD(T)": 44.7, "ωB97M-V in C-PCM": 30.9}, "energy_without_thermal_terms_by_ωB97M-V_kJ_per_mol": 1.6, "centre": "Si2", "centre's_charge": 0.42, "centre's_neighbours": [{"atoms": "Si2–Cl5", "group": "Cl, which leaves", "length_ang": 3.903, "bond_order": 0, "charge": -0.74, "hydrogen_bonds_accepted": 1}, {"atoms": "Si2–Si1", "group": "SiH₃", "length_ang": 2.35, "bond_order": 0.98, "charge": 0.41}, {"atoms": "Si2–Si3", "group": "SiH₃", "length_ang": 2.349, "bond_order": 0.98, "charge": 0.41}, {"atoms": "Si2–Si4", "group": "SiH₃", "length_ang": 2.351, "bond_order": 0.97, "charge": 0.39}, {"atoms": "Si2–O6", "group": "OH₂", "length_ang": 1.74, "bond_order": 0.63, "charge": -0.72, "hydrogen_bonds_accepted": 0}], "imaginary_modes_counted_as_real_per_cm": ["15i"]}], "barrier": {"at_25_C_kJ_per_mol": {"ωB97M-V": 84.3, "PBE0-D3(BJ)": 88.4, "r²SCAN-D4": 82.5, "LC-ωPBE-D3(BJ)": 89.8, "CCSD(T)": 98.6, "ωB97M-V in C-PCM": 82.7}, "range_over_the_methods_kJ_per_mol": 16.1, "that_range_as_percent_of_ωB97M-V's_barrier": 19, "by_ωB97M-V_it_runs": "from the separate reactants to held point 1", "its_parts_by_ωB97M-V_kJ_per_mol": {"energy_in_a_vacuum": 256.0, "the_continuum": -215.8, "zero_point_energy": 7.1, "thermal_enthalpy": -3.1, "minus_T_times_entropy": 40.1}, "the_same_rise_by_the_structures'_B3LYP-D4_kJ_per_mol": 84.5}, "rates": [{"celsius": 25, "barrier_by_ωB97M-V_kJ_per_mol": 84.3, "log10_of_the_rate_per_second_in_pure_water": {"ωB97M-V": -2.0, "PBE0-D3(BJ)": -2.7, "r²SCAN-D4": -1.7, "LC-ωPBE-D3(BJ)": -2.9, "CCSD(T)": -4.5, "ωB97M-V in C-PCM": -1.7}}, {"celsius": 80, "barrier_by_ωB97M-V_kJ_per_mol": 92.0, "log10_of_the_rate_per_second_in_pure_water": {"ωB97M-V": -0.7, "PBE0-D3(BJ)": -1.3, "r²SCAN-D4": -0.5, "LC-ωPBE-D3(BJ)": -1.5, "CCSD(T)": -2.8, "ωB97M-V in C-PCM": -0.5}}, {"celsius": 160, "barrier_by_ωB97M-V_kJ_per_mol": 103.2, "log10_of_the_rate_per_second_in_pure_water": {"ωB97M-V": 0.5, "PBE0-D3(BJ)": 0.0, "r²SCAN-D4": 0.7, "LC-ωPBE-D3(BJ)": -0.1, "CCSD(T)": -1.2, "ωB97M-V in C-PCM": 0.7}}], "net_reaction": {"about": "That bond's reaction with the neutral reagent, between separate molecules in the continuum with no explicit water, each at 1 mol/L but for water, which is pure. Against eight measured equilibria, ωB97M-V's net reactions are 28 kJ/mol (109%) too favourable for the four in which HF replaces a borate's OH, and 6 (47%) off on average for the rest.", "smiles": "O + [SiH3][Si]([SiH3])([SiH3])Cl >> Cl + O[Si]([SiH3])([SiH3])[SiH3]", "free_energy_at_25_C_kJ_per_mol": {"ωB97M-V": 22.1, "PBE0-D3(BJ)": 27.0, "r²SCAN-D4": 20.6, "LC-ωPBE-D3(BJ)": 23.1, "CCSD(T)": 24.1, "ωB97M-V in C-PCM": 15.8}, "energy_without_thermal_terms_by_ωB97M-V_kJ_per_mol": 36.6}, "starts_in_the_search": 11394, "doubts": ["Some of these results are doubtful; see the notes after them."], "series": ["Si–Cl, with H or SiH₃ on the centre, in which what changes is the number of SiH₃ groups on the centre", "Si(SiH₃)₃–Cl with each etchant"], "structures_ang": {"the separate cluster": ["Si 0.657 1.879 1.065", "Si -0.379 0.236 -0.254", "Si 1.070 -0.647 -1.876", "Si -1.388 -1.443 1.040", "Cl -1.948 1.209 -1.313", "H -0.328 2.460 2.014", "H 1.196 2.957 0.197", "H 1.770 1.257 1.828", "H 1.616 0.451 -2.715", "H 2.188 -1.349 -1.195", "H 0.336 -1.608 -2.739", "H -2.103 -2.399 0.157", "H -0.334 -2.166 1.799", "H -2.352 -0.836 1.992"], "the reactants' complex": ["Si -1.579 0.869 -1.353", "Si 0.593 1.112 -0.498", "Si 1.926 -0.819 -0.527", "Si 0.734 2.356 1.486", "Cl 1.562 2.469 -1.886", "O -1.258 -3.173 0.158", "O -0.739 -0.650 1.143", "H -1.889 -0.558 -1.618", "H -1.704 1.622 -2.631", "H -2.578 1.411 -0.396", "H 1.185 -1.958 -1.128", "H 3.152 -0.581 -1.334", "H 2.339 -1.189 0.851", "H 0.272 1.592 2.672", "H -0.090 3.586 1.354", "H 2.149 2.761 1.698", "H -0.671 -3.287 -0.606", "H -2.153 -3.232 -0.214", "H -0.932 -1.562 0.819", "H -0.321 -0.770 2.009"], "held point 1": ["Si 0.087 2.436 1.020", "Si 0.147 0.369 -0.104", "Si -1.891 -0.805 -0.214", "Si 1.084 0.604 -2.248", "Cl -3.175 2.698 -0.852", "O 1.182 -0.658 0.824", "O 1.030 -3.042 1.356", "H 0.024 3.571 0.069", "H 1.374 2.533 1.770", "H -1.022 2.516 2.001", "H -2.533 -0.610 -1.534", "H -1.559 -2.254 -0.070", "H -2.818 -0.432 0.881", "H 0.218 1.496 -3.063", "H 1.189 -0.717 -2.924", "H 2.444 1.201 -2.162", "H 0.713 -3.149 2.273", "H 2.055 -0.321 1.086", "H 1.084 -1.975 1.117", "H 0.365 -3.461 0.775"], "the products' complex": ["Si 0.271 -0.824 -2.617", "Si -0.237 -0.180 -0.415", "Si -1.962 1.412 -0.337", "Si -0.671 -2.019 0.984", "Cl 3.648 -0.287 -0.782", "O 1.172 0.638 0.199", "O 1.219 1.555 2.532", "H 1.138 -2.026 -2.652", "H -1.028 -1.145 -3.266", "H 0.917 0.296 -3.344", "H -2.119 1.919 1.051", "H -1.656 2.550 -1.241", "H -3.224 0.760 -0.769", "H -1.887 -2.718 0.493", "H -0.901 -1.555 2.378", "H 0.479 -2.958 0.967", "H 0.862 0.909 3.165", "H 2.142 0.318 -0.128", "H 0.640 2.332 2.609", "H 1.196 1.022 1.175"]}, "notes_on_the_results": {"doubts": ["The highest point of the climb is held point 1, and no saddle, so the barrier is only a rough one."]}, "run_times": ["search by a learned potential (OrbMol-v2) plus a model of solvation, 3 runs (14 to 20 atoms): 21 to 931 s each on 16 vCPUs (AMD EPYC, Intel Xeon).", "convergence of saddles, with the descents to their ends, by B3LYP-D4 in C-PCM water, in PySCF, 3 runs (20 atoms): 389 to 1,141 s each on 8 vCPUs (AMD EPYC).", "relaxation of the lowest candidates by B3LYP-D4 in C-PCM water, in PySCF, 2 runs (20 atoms): 243 to 580 s each on 8 vCPUs (AMD EPYC).", "vibrations by B3LYP-D4 in C-PCM water, in PySCF, 5 runs (14 to 20 atoms): 125 to 453 s each on 16 vCPUs (AMD EPYC).", "def2-TZVPD single points in PySCF, in four functionals in SMD water, and in ωB97M-V also in C-PCM and a vacuum, 10 runs (2 to 20 atoms): 9 to 413 s each on 4 vCPUs (AMD EPYC).", "relaxation of the lowest candidates by B3LYP-D4 in C-PCM water, in PySCF, 5 runs (2 to 15 atoms): 16 to 36 s each on 4 vCPUs (AMD EPYC).", "search by a learned potential (OrbMol-v2) plus a model of solvation, 3 runs (2 to 6 atoms): 9 to 25 s each on 4 vCPUs (AMD EPYC).", "vibrations by B3LYP-D4 in C-PCM water, in PySCF, 3 runs (2 to 6 atoms): 7 to 18 s each on 4 vCPUs (AMD EPYC)."]}